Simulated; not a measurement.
{"formula": "Dy3Ga5O12", "space_group": "Ia-3d", "property": "relaxed structure and ground state", "method": {"name": "BLYP", "program": "our DFT code", "in_general": "The crystal is relaxed with density functional theory in our DFT code, a plane-wave PAW code, using BLYP, a GGA functional, with spin. DFT starts from a learned potential's guess (PET-MAD or PET-OMat) where that lies near the starting structure, and from the starting structure too where the guess goes far. A few collinear magnetic orders are tried wherever a moment survives, and the relaxation keeps the starting symmetry unless such an order lowers it. All this is at 0 K, for perfectly ordered crystals, without zero-point energy, spin–orbit coupling, a Hubbard U or long-range dispersion forces.", "caveats": ["Holding 4f in the core can leave false steps in formation energy against La and Lu, which keep it in the valence. We haven't measured them in BLYP. A frozen 4f shell overstates the lanthanides' contraction. In our r²SCAN tests against measured cells, insulators' volumes were typically 2% too large with Pr or Nd and 1 to 2% too small with Dy to Tm, against 0.5% too large with Y, La or Lu.", "Our PAW files hold the 4f electrons of Dy in the core, as those of a trivalent ion, so its 4f moments and levels are left out unless a method treats that shell by name."]}, "notes": ["Dy is calculated as trivalent, with its 4f electrons held in the core, so their moment and levels are left out. Its PAW file is pslibrary's, regenerated by Quantum ESPRESSO 7.5's atomic code with an added f projector that was set by agreement with VASP.", "Holding 4f in the core can leave false steps in formation energy against La and Lu, which keep it in the valence. We haven't measured them in BLYP. A frozen 4f shell overstates the lanthanides' contraction. In our r²SCAN tests against measured cells, insulators' volumes were typically 2% too large with Pr or Nd and 1 to 2% too small with Dy to Tm, against 0.5% too large with Y, La or Lu."], "structure": {"cell": {"a": 12.534}, "sites": [["Dy", "24c", 0.125, 0, 0.25], ["Ga", "16a", 0, 0, 0], ["Ga", "24d", 0.375, 0, 0.25], ["O", "96h", 0.0268, 0.055, 0.6507]], "relaxed_in": "BLYP", "starting_structure": "a measured one from the Crystallography Open Database", "before_relaxation": {"space_group": "Ia-3d", "cell": {"a": 12.306}, "sites": [["Dy", "24c", 0.125, 0, 0.25], ["Ga", "16a", 0, 0, 0], ["Ga", "24d", 0.375, 0, 0.25], ["O", "96h", 0.0278, 0.0549, 0.6499]]}}, "values": {"volume_Å3_per_atom": 12.31, "density_g_per_cm3": 6.94, "formation_energy_eV_per_atom": -2.589, "band_gap_eV": 3.21, "least_direct_gap_eV": 3.21, "magnetic_order_without_4f_moments": "none"}, "measured": ["Measured at 300 K: a = 12.306 Å (Patzke et al., Zeitschrift für Kristallographie - New Crystal Structures 214, 143, 1999; COD 8101510). The relaxed volume is 5.7% larger. In the measured cell, the relaxed fractional coordinates put every atom within 0.02 Å of its measured place."], "notes_on_the_results": {"notes": ["Relaxed Dy₃Ga₅O₁₂: space group Ia-3d, 80 atoms in the primitive cell, 12.31 Å³ per atom, 6.94 g/cm³", "Neighbours: Dy has 8 O (4 at 2.38 and 4 at 2.49 Å). Ga1 has 6 O at 2.04 Å [GaO₆ octahedron, angles 84 to 96°]. Ga2 has 4 O at 1.88 Å [GaO₄ tetrahedron, angles 98 to 115°]. O has 2 Ga at 1.88 and 2.04 Å (127° apart) and 2 Dy at 2.38 and 2.49 Å. The shortest Dy–Ga distance is 3.13 Å, Ga–Ga 3.50 Å and Dy–Dy 3.84 Å.", "Formation energy: −2.589 eV per atom, from hcp Dy (space group P6_3/mmc), α-Ga (space group Cmce) and O₂ molecules.", "Magnetism: no moments survive from a start with parallel spins. Dy's 4f moment is left out, since its 4f electrons are held in the core.", "Band gap (BLYP): 3.21 eV, direct, at Γ."]}, "run_times": {"this_calculation": ["The learned potential PET-OMat, first guess at the structure, which DFT may not use (80 atoms): 10 s on 4 vCPUs (AMD EPYC).", "Our DFT code, BLYP single point, 2 runs (80 atoms): 15 s (4×4×4 k-mesh) and 26 s (3×3×3 k-mesh, spin-polarised) on 16 vCPUs (AMD EPYC).", "Our DFT code, BLYP relaxation (80 atoms, 3×3×3 k-mesh, 6 steps): 2.4 min on 16 vCPUs (Intel Xeon).", "Our DFT code, BLYP single point with band energies, 2 runs (80 atoms, 3×3×3 k-mesh): 17 s (bands at 2 k-points) and 34 s (bands at 8 k-points) on 16 vCPUs (AMD EPYC).", "Together these used 63 vCPU-minutes."]}}